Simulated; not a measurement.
{"formula": "GdIrI6", "space_group": "C2", "property": "magnetic ground state among collinear orders", "method": {"name": "r²SCAN+rVV10", "program": "dft", "known_error": "On compounds whose moments are Gd's in our tests, it told rightly whether a magnet has a net moment or is an antiferromagnet in 74 of 88, and gave a net moment to 14 of the 68 antiferromagnets. Its competing phases and elements may have used any of our builds. Put on one zero, their energies agreed within 0.13 meV per atom in nine of ten, but about one magnetic run in fifty ended in another state."}, "notes": ["The moments are spins alone, and a site's is that within a sphere whose radius is about 0.4 of its atom's shortest bond.", "The values with spin–orbit coupling rest on a further run, with no atom moved and the spins started along c. All the others leave it out.", "The gap of a halide in r²SCAN+rVV10 is typically 25 to 35% too narrow, by our tests.", "With spin–orbit coupling a gap in r²SCAN+rVV10 is usually too narrow, so it needn't be nearer the real one than the gap without."], "caution": "Some of these results are doubtful; see the notes after them.", "structure": {"cell": {"a": 7.178, "b": 12.38, "c": 7.165, "beta": 109.02}, "sites": [["Gd", "2a", 0, 0, 0], ["Ir", "2a", 0, 0.6678, 0], ["I", "4c", 0.2348, 0.8157, 0.2449], ["I", "4c", 0.2214, 0.5146, 0.2413], ["I", "4c", 0.2256, 0.6727, 0.7635]], "relaxed_in": "r²SCAN+rVV10", "starting_structure": "a calculated one from the Open Quantum Materials Database"}, "values": {"magnetic_order": "ferromagnetic", "kind_of_order_is_decided_in_this_method": false, "net_moment_μB_per_formula_unit": 7.0, "magnetisation_T": 0.27, "site_moments_μB": {"Gd": 7.0}, "with_spin_orbit": {"sizes_of_spin_moments_μB": {"Gd": 6.97}, "net_spin_moment_μB_per_formula_unit": 6.98}, "without_it_on_the_same_k_points": {"sizes_of_spin_moments_μB": {"Gd": 7.0}, "net_spin_moment_μB_per_formula_unit": 7.0}, "list_of_orders": [{"order": "spins opposed in 3/4 of the Gd–Gd pairs at 7.16 Å", "energy_meV_per_magnetic_atom": -0.2}, {"order": "spins opposed in half of the Gd–Gd pairs at 7.16 Å", "energy_meV_per_magnetic_atom": -0.2}, {"order": "spins opposed in 1/4 of the Gd–Gd pairs at 7.16 Å", "energy_meV_per_magnetic_atom": 0.0}, {"order": "parallel spins", "energy_meV_per_magnetic_atom": 0}]}, "ground_state": {"method": "r²SCAN+rVV10", "program": "dft", "energy_above_hull_meV_per_atom": 61}, "notes_on_the_results": {"notes": ["By their coarse meshes of k-points, the list's energies can be several meV off.", "The magnetic order is undecided, since the lowest states are too close to rank with confidence. One of them has opposed spins and no net moment, and the values are for another. The spins lie 7.2 Å or more apart and hardly couple, so they would be paramagnetic at all but the lowest temperatures.", "No state is clearly lower than this one, of those found from six collinear starts. The list's distances and energies, per Gd, are from rougher runs with fewer k-points, on the structure relaxed from parallel spins. With the full k-points, and relaxed only where that promised a gain, the best other state lies 0.2 meV per Gd lower. That is so slight that parallel spins are shown by convention."]}}